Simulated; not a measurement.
{"formula": "CaC4O4", "space_group": "I4_1/amd", "property": "electronic permittivity and Born charges", "method": {"name": "HSE06 perturbation theory, with the ions held, on the structure from r²SCAN", "program": "dft", "known_error": "In our tests of HSE06 on 19 crystals without moments, the electronic permittivity was typically 2% from the measured one, and at worst 35% too low."}, "notes": ["The indices and the reflectance, at normal incidence, hold well below the gap and above the vibrations, and the polarisability is by Clausius and Mossotti's relation. A single permittivity is a mean over directions, and the single index and the reflectance follow from the mean electronic permittivity. The principal indices are listed lowest first, and the birefringence is their spread.", "Tensors have x along a and y in the plane of a and b, and a Born tensor is that of the atom at its site's listed position, with a row for each direction of the field. An element's sites are numbered in the structure's order.", "The structure's stability wasn't tested in HSE06.", "The remaining notes are on the crystal's structure and ground state.", "The gap in r²SCAN is typically 20 to 30% too narrow, by our tests."], "structure": {"origin_choice": 2, "cell": {"a": 6.9, "c": 10.211}, "sites": [["Ca", "4a", 0, 0.75, 0.125], ["C", "8e", 0, 0.25, 0.1749], ["C", "8e", 0, 0.25, 0.3159], ["O", "16h", 0, 0.0901, 0.1162]], "relaxed_in": "r²SCAN", "starting_structure": "a calculated one from the Materials Project"}, "values": {"electronic_permittivity": 2.67, "refractive_index": 1.63, "principal_refractive_indices": [1.525, 1.525, 1.833], "birefringence": 0.308, "reflectance_below_the_gap": 0.058, "electronic_polarisability_Å3_per_formula_unit": 10.4, "electronic_permittivity_tensor": [[2.32, 0, 0], [0, 2.32, 0], [0, 0, 3.36]], "born_charges_e": [{"site": "Ca", "mean": 2.72, "tensor": [[2.69, 0, 0], [0, 2.69, 0], [0, 0, 2.78]]}, {"site": "C1", "mean": 2.09, "tensor": [[0.59, 0, 0], [0, 2.82, 0], [0, 0, 2.86]]}, {"site": "C2", "mean": -0.33, "tensor": [[-0.07, 0, 0], [0, -0.11, 0], [0, 0, -0.81]]}, {"site": "O", "mean": -1.56, "tensor": [[-0.67, 0, 0], [0, -2.29, -0.67], [0, -0.57, -1.72]]}]}, "ground_state": {"method": "r²SCAN", "program": "dft", "energy_above_hull_meV_per_atom": 352, "magnetic_order": "none"}, "run_times": {"this_property": ["HSE06 single point (18 atoms, 16 k-points): 12 s on 16 vCPUs (AMD EPYC).", "HSE06 DFPT permittivity and Born charges with their ground state (18 atoms, 16 k-points, further k-points of its own for the field's response): 36 s on 16 vCPUs (AMD EPYC).", "Together these used 13 vCPU-minutes."]}}